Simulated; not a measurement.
{"formula": "Ag2OF", "space_group": "Imma", "property": "plasma frequency and Fermi velocity", "method": {"name": "r²SCAN", "program": "The DFT code and BoltzTraP2 26.3.1", "known_error": "In our tests on 28 metals, its plasma frequencies missed the measured ones by 13% in the median and were mostly too high, most of all in the magnets Fe and FeSn, at 1.7 and 2.6 times the measured."}, "notes": ["BoltzTraP2 interpolated the bands from 4082 irreducible k-points. The sums over the Fermi surface are at 300 K, without spin–orbit coupling. The plasma frequency is Drude's, unscreened. All electrons are taken to have one mean free path λ, which isn't calculated. Correlations that make electrons heavier are left out.", "These are the figures of the magnetic order that is given, and can change much with that order.", "The remaining notes are on the crystal's structure and ground state.", "Without a U, r²SCAN can turn an insulating oxide or halide with moments into a metal.", "r²SCAN can give a metal moments that are too large, or that the real one lacks, and can choose the wrong order."], "caution": "Some of these results are doubtful; see the notes after them.", "values": {"plasma_frequency_eV": 0.3, "rms_fermi_velocity_1e5_m_per_s": 1.35, "resistivity_times_mean_free_path_1e-16_ohm_m2": 837, "lowest_plasma_frequency_eV": 0.2, "highest_plasma_frequency_eV": 0.37, "resistivity_times_mean_free_path_along_best_axis_1e-16_ohm_m2": 541, "resistivity_times_mean_free_path_along_worst_axis_1e-16_ohm_m2": null}, "structure": {"cell": {"a": 4.319, "b": 4.793, "c": 10.802}, "sites": [["Ag", "4e", 0, 0.25, 0.1415], ["Ag", "4e", 0, 0.25, 0.6567], ["O", "4e", 0, 0.25, 0.3399], ["F", "4e", 0, 0.25, 0.9418]], "relaxed_in": "r²SCAN", "starting_structure": "a calculated one from the Alexandria database"}, "ground_state": {"method": "r²SCAN", "program": "dft", "energy_above_hull_meV_per_atom": 73, "magnetic_order": "antiferromagnetic"}, "notes_on_the_results": {"notes": ["The plasma frequency is 0.37 eV along a, 0.31 along b and 0.20 along c, with a root mean square of 0.30. On their own k-mesh, these sums have 0.027 states per eV and atom at the Fermi level.", "The resistivity times λ is 541 × 10⁻¹⁶ Ω m² along a, 770 along b and 2300 along c, with a harmonic mean of 837. A product of over 999 isn't given as a value, since it is only rough, and the k-mesh's noise can make it far too low.", "A plasma frequency under 0.2 eV may be mostly the k-mesh's noise.", "In this method it has few carriers, whose number rests on a slight overlap of the bands, so these figures are only rough.", "The remaining notes are on the crystal's structure and ground state.", "In its magnetic order, a distortion strains the crystal by up to 0.2% and shifts atoms by up to 0.01 Å, which is averaged out in the structure that is given."]}, "run_times": {"this_property": ["r²SCAN single point with band energies, 20 runs (16 atoms, 432 k-points, spin-polarised): from 43 s (bands at 337 k-points) to 3.6 min (bands at 409 k-points) on 16 vCPUs, summing to 24 min.", "BoltzTraP2, band interpolation and Boltzmann transport, 3 runs (16 atoms, 10 bands): from 3 s (170 irreducible k-points) to 9 s (1,348 irreducible k-points) on 4 vCPUs (Intel Xeon), summing to 16 s.", "BoltzTraP2, band interpolation and Boltzmann transport (16 atoms, 10 bands, 4,082 irreducible k-points): 51 s on 32 vCPUs (AMD EPYC).", "Together these used 6.8 vCPU-hours."]}}